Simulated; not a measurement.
{"formula": "Ca5(PO4)3F", "space_group": "P6_3/m", "property": "relaxed structure and ground state", "method": {"name": "vdW-DF-cx", "program": "VASP 6.6.1", "in_general": "The crystal is relaxed with density functional theory in VASP, a plane-wave PAW code, using vdW-DF-cx, a nonlocal van der Waals functional, with spin. DFT starts from a learned potential's guess (PET-MAD or PET-OMat) where that lies near the starting structure, and from the starting structure too where the guess goes far. A few collinear magnetic orders are tried wherever a moment survives, and the relaxation keeps the starting symmetry unless such an order lowers it. All this is at 0 K, for perfectly ordered crystals, without zero-point energy, spin–orbit coupling or a Hubbard U. VASP gives the energies, forces and stresses, and our own optimiser moves the atoms and the cell, with the stress corrected for the finite cutoff."}, "structure": {"cell": {"a": 9.353, "c": 6.861}, "sites": [["Ca", "4f", "1/3", "2/3", 0.0003], ["Ca", "6h", 0.0052, 0.2476, 0.25], ["P", "6h", 0.3988, 0.3687, 0.25], ["O", "6h", 0.159, 0.6735, 0.25], ["O", "6h", 0.5322, 0.1232, 0.25], ["O", "12i", 0.0867, 0.3416, 0.5683], ["F", "2a", 0, 0, 0.25]], "relaxed_in": "vdW-DF-cx", "starting_structure": "a measured one from the Crystallography Open Database", "before_relaxation": {"space_group": "P6_3/m", "cell": {"a": 9.372, "c": 6.883}, "sites": [["Ca", "4f", "1/3", "2/3", 0.0011], ["Ca", "6h", 0.0071, 0.249, 0.25], ["P", "6h", 0.3984, 0.369, 0.25], ["O", "6h", 0.1575, 0.6731, 0.25], ["O", "6h", 0.5335, 0.1211, 0.25], ["O", "12i", 0.084, 0.3411, 0.5708], ["F", "2a", 0, 0, 0.25]]}}, "values": {"volume_Å3_per_atom": 12.38, "density_g_per_cm3": 3.22, "formation_energy_eV_per_atom": -3.124, "band_gap_eV": 5.76, "least_direct_gap_eV": 5.81, "magnetic_order": "none"}, "measured": ["Measured at an unlisted temperature: a = 9.372 Å and c = 6.883 Å (source paper unknown; COD 2104755). The relaxed volume is 0.7% smaller. In the measured cell, the relaxed fractional coordinates put every atom within 0.03 Å of its measured place."], "notes_on_the_results": {"notes": ["Relaxed Ca₅(PO₄)₃F: space group P6_3/m, 42 atoms in the primitive cell, 12.38 Å³ per atom, 3.22 g/cm³", "Neighbours: Ca1 has 9 O (3 at 2.39, 3 at 2.43 and 3 at 2.79 Å). Ca2 has 1 F at 2.29 Å and 6 O at 2.34 to 2.70 Å [distorted CaFO₆ pentagonal bipyramid]. P has 4 O (3 at 1.55 and 1 at 1.56 Å). O1 and O3 have 1 P at 1.55 Å and 3 Ca (2 at 2.34 to 2.47 and 1 at 2.70 to 2.79 Å). O2 has 1 P at 1.56 Å and 3 Ca (1 at 2.35 and 2 at 2.43 Å). F has 3 Ca at 2.29 Å. The shortest Ca–Ca distance is 3.43 Å.", "Formation energy: −3.124 eV per atom, from fcc Ca (space group Fm-3m), black P (space group Cmce; measured enthalpies start from red P or else from white P, which lies higher), O₂ molecules and F₂ molecules.", "Magnetism: no moments survive from a start with parallel spins.", "Band gap (vdW-DF-cx): 5.76 eV, indirect, from a point near k = (0.2, 0.09, 0) to Γ. At their nearest, the two edges' k-points lie 0.20 Å⁻¹ apart. The least direct gap is 5.81 eV, at a point near k = (0.01, 0.03, 0). Here k is in the reciprocal axes of the conventional cell."]}, "run_times": {"this_calculation": ["The learned potential PET-MAD, first guess at the structure, which DFT may not use (42 atoms): 18 s on 4 vCPUs (Intel Xeon).", "VASP, vdW-DF-cx single point, 2 runs (42 atoms): 3.5 min (12 k-points, spin-polarised, light settings) and 3.5 min (80 k-points) on 32 vCPUs.", "The learned potential PET-OMat, finite-difference Hessian to precondition DFT's relaxation (42 atoms): 11 s on 4 vCPUs (Intel Xeon).", "VASP, vdW-DF-cx relaxation (42 atoms, 12 k-points, 4 steps): 6.4 min on 32 vCPUs (AMD EPYC).", "VASP, vdW-DF-cx single point with band energies, 2 runs (42 atoms, 36 k-points): 5.0 min (bands at 28 k-points) and 13 min (bands at 94 k-points) on 32 vCPUs (Intel Xeon).", "Together these used 17 vCPU-hours."]}}